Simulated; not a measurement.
{"formula": "K2Y2SnS6", "space_group": "C2/m", "property": "Bader charges", "method": {"name": "r²SCAN+rVV10, with Bader's analysis of the density", "program": "our DFT code", "known_error": "In our tests on over 100 crystals, our DFT code's and VASP's mean charges of an element differed by 0.01 e in the median, and by about 0.3 e at most, in perchlorates, where our DFT code's match a calculation with all the electrons."}, "notes": ["A Bader charge is not an oxidation state: in a salt it's usually smaller, and in an alloy it also counts how the atoms share the space.", "Our own script averages the atoms' charges, and gives any maximum of the density on a bond between two like atoms of a non-metal or metalloid to those atoms.", "The values leave out spin–orbit coupling.", "The remaining notes are on the crystal's structure and ground state.", "The gap in r²SCAN+rVV10 is typically 20 to 30% too narrow, by our tests."], "structure": {"cell": {"a": 6.79, "b": 11.692, "c": 7.788, "beta": 107.26}, "sites": [["K", "4g", 0, 0.1707, 0], ["Y", "4h", 0, 0.3329, 0.5], ["Sn", "2c", 0, 0, 0.5], ["S", "4i", 0.2454, 0, 0.3044], ["S", "8j", 0.2268, 0.1587, 0.6983]], "relaxed_in": "r²SCAN+rVV10", "starting_structure": "a calculated one from the Alexandria database"}, "values": {"mean_charges_e": {"K": 0.82, "Y": 2.04, "Sn": 1.72, "S": -1.24}, "mean_basin_volumes_Å3": {"K": 21.8, "Y": 14.4, "Sn": 14.8, "S": 33.4}}, "ground_state": {"method": "r²SCAN+rVV10", "program": "our DFT code", "energy_above_hull_meV_per_atom": 37, "magnetic_order": "none"}, "notes_on_the_results": {"notes": ["The basins leave out 3% of the cell, where the density is under 0.001 electrons per bohr³."]}, "run_times": {"this_property": ["Our DFT code, r²SCAN+rVV10 single point with Bader charges (11 atoms, 180 k-points): 11 s on 16 vCPUs (Intel Xeon)."]}}